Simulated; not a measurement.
{"formula": "Zr2FePd9", "space_group": "P4/mmm", "property": "electric field gradients and quadrupole couplings", "method": {"name": "r²SCAN", "program": "our DFT code", "known_error": "In our tests on 74 crystals, none a known magnet or with a U, 83 quadrupole couplings lay typically 10% from the measured ones, but small ones can be far off, and in four salts with nearly degenerate d orbitals Fe's Mössbauer splittings were mostly 1.6 to 3 times too large."}, "notes": ["The gradients are for atoms at rest. Vzz is the tensor's principal value of largest size. A coupling is the size of eQVzz/h, for the isotope's tabulated quadrupole moment Q (Stone, IAEA, INDC(NDS)-0833, 2021). A site's number counts its element's sites in the structure's order.", "The gradients are those of the magnetic state, whose order, uneven filling of the orbitals or slight distortion can give a site a gradient or an asymmetry that the structure's symmetry forbids. Where it makes a site's atoms differ, the largest is given. An NQR line leaves out the hyperfine field of that order, which would split it.", "The remaining notes are on the crystal's structure and ground state.", "r²SCAN can give a metal moments that are too large, or that the real one lacks, and can choose the wrong order."], "caution": "Some of these results are doubtful; see the notes after them.", "values": {"sites": {"Zr": {"Vzz_1e21_V_per_m2": -0.05, "asymmetry": 0.33, "isotope": "91Zr", "quadrupole_coupling_size_MHz": 0.216, "highest_NQR_line_MHz": 0.063}, "Fe": {"Vzz_1e21_V_per_m2": -0.62, "asymmetry": 0.27}, "Pd1": {"Vzz_1e21_V_per_m2": -5.6, "asymmetry": 0.06, "Vzz_axis": "along c", "isotope": "105Pd", "quadrupole_coupling_size_MHz": 89.3, "highest_NQR_line_MHz": 26.8}, "Pd2": {"Vzz_1e21_V_per_m2": -9.03, "asymmetry": 0.12, "Vzz_axis": "at right angles to c", "isotope": "105Pd", "quadrupole_coupling_size_MHz": 144, "highest_NQR_line_MHz": 43.1}, "Pd3": {"Vzz_1e21_V_per_m2": -10.0, "asymmetry": 0.01, "Vzz_axis": "along c", "isotope": "105Pd", "quadrupole_coupling_size_MHz": 160, "highest_NQR_line_MHz": 48.0}, "Pd4": {"Vzz_1e21_V_per_m2": -7.74, "asymmetry": 0.07, "Vzz_axis": "at right angles to c", "isotope": "105Pd", "quadrupole_coupling_size_MHz": 123, "highest_NQR_line_MHz": 37.0}}}, "structure": {"cell": {"a": 3.965, "c": 11.816}, "sites": [["Zr", "2g", 0, 0, 0.3265], ["Fe", "1a", 0, 0, 0], ["Pd", "1c", 0.5, 0.5, 0], ["Pd", "2e", 0, 0.5, 0.5], ["Pd", "2h", 0.5, 0.5, 0.3312], ["Pd", "4i", 0, 0.5, 0.1613]], "relaxed_in": "r²SCAN", "starting_structure": "a calculated one from the Alexandria database"}, "ground_state": {"method": "r²SCAN", "program": "our DFT code", "energy_above_hull_meV_per_atom": 0, "magnetic_order": "antiferromagnetic"}, "notes_on_the_results": {"notes": ["By Löwdin's projections, Pd2's d orbitals hold 9.31 electrons, and dxy + dx²−y² − (dxz + dyz)/2 − dz² is −0.05, with z along the axis of Vzz; Pd3's d orbitals hold 9.29 electrons, and dxy + dx²−y² − (dxz + dyz)/2 − dz² is −0.06, with z along the axis of Vzz; Pd4's d orbitals hold 9.33 electrons, and dxy + dx²−y² − (dxz + dyz)/2 − dz² is −0.05, with z along the axis of Vzz. These counts move charge from anions to cations, so they compare only between sites with like neighbours, and to about 0.03 electron. A positive imbalance makes Vzz more positive, but uneven p orbitals, which aren't counted, often outweigh it.", "The gradient at Pd1, Pd2, Pd3 and Pd4 is what is left of large parts that cancel. In our repeats of gradients over 0.3 × 10²¹ V/m² that passed our other checks, our DFT code's and VASP's sizes differed by over a quarter at 3 of 36 sites of Pd and 12 of 55 of Pt.", "At Zr and Fe, a coarser mesh of k-points may change the gradient by up to a quarter, or by 0.04 × 10²¹ V/m² where it is small."]}, "run_times": {"this_property": ["Our DFT code, r²SCAN single point with electric field gradients, 2 runs (24 atoms, spin-polarised): 59 s (280 k-points) and 2.0 min (528 k-points) on 16 vCPUs (AMD EPYC).", "Our DFT code, r²SCAN single point (24 atoms, 280 k-points, spin-polarised): 84 s on 16 vCPUs (AMD EPYC).", "Together these used 71 vCPU-minutes."]}}